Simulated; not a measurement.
{"formula": "Zr4CoSi", "space_group": "P4/mcc", "property": "optical response and colour of a metal", "method": {"name": "r²SCAN", "program": "dft", "known_error": "In our tests on 21 metals, its reflectance near 633 nm missed the measured one by 4 percentage points in the median, but by 19 to 28 in copper, TiN and AuAl₂, and in an earlier test by 38 in VN."}, "notes": ["The spectrum is that of independent particles, without local fields or spin–orbit coupling. The free electrons' damping isn't calculated, but taken as 0.1 eV. The transitions between bands are smeared by 0.1 eV, and their lifetimes, which would smooth peaks and dips, are left out.", "A reflectance is a flat surface's at normal incidence, and the colour is that of its mirror reflection in daylight. They and ε are means over polarisations. The film is free-standing and has that mean ε, and the sunlight is AM1.5G. The sphere is far smaller than the wavelength, and a value for a range is a mean over photon energy.", "These are the figures of the magnetic order that is given, and can change much with that order. The plasma energy and colour can be far off if the moments are false.", "The lowest plasmon is taken as the first energy at which ε₁ rises through zero with an ε₂ under 2, or under 5 if that zero is sharp. The strongest peak of energy loss can lie far higher. Over 8 eV ε₁ often grazes zero, so the plasmon can be many eV wide, and another zero could have counted. Its energy hasn't been tested against measurement.", "The remaining notes are on the crystal's structure and ground state.", "r²SCAN puts the magnetic metals Cr, Fe and Co too low in energy beside many of their compounds, so one that has been made can seem unstable, most of all where that element is among its competing phases.", "r²SCAN can give a metal moments that are too large, or that the real one lacks, and can choose the wrong order."], "caution": "The crystal's structure or ground state is in some doubt; see the notes after the results.", "structure": {"cell": {"a": 6.517, "c": 5.36}, "sites": [["Zr", "8m", 0.1558, 0.3297, 0], ["Co", "2a", 0, 0, 0.25], ["Si", "2c", 0.5, 0.5, 0.25]], "relaxed_in": "r²SCAN", "starting_structure": "a calculated one from the Alexandria database"}, "values": {"unscreened_plasma_energy_of_free_electrons_eV": 2.56, "least_unscreened_plasma_energy_over_polarisations_eV": 2.29, "polarisation_of_plasmon_and_onset": "along c", "lowest_plasmon_eV": 16.92, "interband_onset_eV": null, "reflectance_percent": {"450 nm": 52, "550 nm": 54, "633 nm": 57, "650 nm": 58}, "permittivity_at_633_nm": {"ε1": -2.2, "ε2": 23}, "interband_ε2": {"0.5 eV": 86, "0.75 eV": 61, "1 eV": 41, "1.25 eV": 33, "1.5 eV": 25, "2 eV": 22, "3 eV": 15, "5 eV": 8.5}, "plasmonic_quality_−ε1/ε2_at_633_nm": 0.1, "colour_CIELAB": {"L*": 79, "a*": 1, "b*": 2, "C*": 3}, "sunlight_absorbed_by_an_opaque_piece_percent": 41, "daylight_through_a_10_nm_film_percent": 23, "width_of_hyperbolic_range_eV": 0.0, "absorption_of_a_small_sphere_in_water_um2_per_um3": {"400 to 700 nm": 14, "700 to 1350 nm": 4.9}, "mean_interband_ε2_from_800_to_2500_nm": 47}, "ground_state": {"method": "r²SCAN", "program": "dft", "energy_above_hull_meV_per_atom": 79, "magnetic_order": "ferrimagnetic", "kind_of_order_is_decided_in_this_method": false}, "notes_on_the_results": {"notes": ["The free electrons' plasma energy is 2.56 eV (2.3 across c and 3.0 along c). The plasmon is given for light polarised along c, where the crystal conducts best. That polarisation's ε₁ first rises through zero at 3.20 eV, but with an ε₂ of 14 that is too damped to count as a plasmon. The lowest zero that is sharp, or has little loss, is the plasmon at 16.92 eV.", "For light polarised along c, the ε₂ of the transitions between bands is already over 1 at 0.3 eV, the lowest energy that is looked at, so no onset is given. A clear window, in which it stays under 1 just above the plasmon, is looked for only where the plasmon lies under 5 eV.", "At 633 nm, by axis, ε is 0.13 + 21i across c and −6.8 + 26i along c. Depending on the polarisation, it reflects 55% across c and 63% along c, a contrast of 8 points.", "The absorption of a small sphere of it in water has no strong, clear peak between 0.5 and 5 eV, but rises to 58 μm² per μm³ by 5 eV. The sphere's plasmon needs ε₁ near −3.5 and a small ε₂.", "From 1.59 eV to 2.67 eV, ε₁ is negative for one polarisation and positive for another, and that is the widest of several such stretches. But to count as hyperbolic it has to be larger in size than ε₂ in both, and no such range is 0.05 eV wide. Within that stretch it comes nearest at 2.16 eV, where ε is 1.5 + 19i across c and −6.3 + 20i along c.", "The remaining notes are on the crystal's structure and ground state.", "The magnetic order is undecided, since the lowest states are too close to rank with confidence."]}, "run_times": {"this_property": ["r²SCAN single point with independent-particle optics (12 atoms, 384 k-points, 96-point k-mesh for the optics, 187 bands, k·p interpolation between the k-points, spin-polarised): 69 s on 16 vCPUs (AMD EPYC)."]}}